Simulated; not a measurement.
{"formula": "InGaAlSb3", "space_group": "Imm2", "property": "dielectric response", "method": {"name": "r²SCAN perturbation theory for the field, and r²SCAN+rVV10 finite displacements for the vibrations, at 0 K", "program": "dft", "known_error": "In our tests against measurements, in r²SCAN, electronic permittivities of main-group and closed-shell compounds were typically 4% too high (65 crystals), and static ones under 20 were 4% off (85, mostly measured at room temperature)."}, "notes": ["In our tests on crystals that have gaps under 1.5 eV and no Pb or Bi, the electronic permittivity was up to 40% off.", "The indices and the reflectance, at normal incidence, hold well below the gap and above the vibrations, and the polarisability is by Clausius and Mossotti's relation. A single permittivity is a mean over directions, and the single index and the reflectance follow from the mean electronic permittivity. The principal indices are listed lowest first, and the birefringence is their spread.", "Tensors have x along a and y in the plane of a and b, and a Born tensor is that of the atom at its site's listed position, with a row for each direction of the field. An element's sites are numbered in the structure's order.", "The listed frequencies are harmonic, at Γ and transverse, with each degenerate set given once. Stability away from Γ wasn't calculated.", "The static permittivity is for a cell that keeps its shape, so it leaves out any part from a piezoelectric strain.", "The values leave out spin–orbit coupling.", "The remaining notes are on the crystal's structure and ground state.", "Without spin–orbit coupling, a narrow gap in r²SCAN+rVV10 of a compound of Sb, Te, Hg or Tl can be too wide as well as too narrow.", "With spin–orbit coupling a gap in r²SCAN+rVV10 is usually too narrow, so it needn't be nearer the real one than the gap without."], "caution": "Some of these results are doubtful; see the notes after them.", "values": {"static_permittivity": 14.8, "electronic_permittivity": 13.2, "ionic_permittivity": 1.56, "refractive_index": 3.63, "principal_refractive_indices": [3.624, 3.634, 3.64], "birefringence": 0.016, "reflectance_below_the_gap": 0.323, "electronic_polarisability_Å3_per_formula_unit": 35.3, "static_permittivity_tensor": [[14.7, 0, 0], [0, 14.9, 0], [0, 0, 14.6]], "electronic_permittivity_tensor": [[13.2, 0, 0], [0, 13.2, 0], [0, 0, 13.1]], "born_charges_e": [{"site": "In", "mean": 2.14, "tensor": [[2.02, 0, 0], [0, 2.11, 0], [0, 0, 2.28]]}, {"site": "Ga", "mean": 1.93, "tensor": [[2.1, 0, 0], [0, 1.92, 0], [0, 0, 1.78]]}, {"site": "Al", "mean": 1.77, "tensor": [[1.73, 0, 0], [0, 1.8, 0], [0, 0, 1.79]]}, {"site": "Sb1", "mean": -1.89, "tensor": [[-1.94, 0, 0], [0, -1.94, 0], [0, 0, -1.8]]}, {"site": "Sb2", "mean": -2.06, "tensor": [[-1.88, 0, 0], [0, -2.12, 0], [0, 0, -2.19]]}, {"site": "Sb3", "mean": -1.89, "tensor": [[-2.04, 0, 0], [0, -1.77, 0], [0, 0, -1.86]]}], "infrared_active_frequencies_cm-1": [45, 46, 60, 62, 120, 131, 177, 182, 188, 203, 207, 215, 301, 304, 324], "permittivity_that_each_adds": [0.01, 0.08, 0.03, 0.01, 0.01, 0.02, 0.12, 0.09, 0.17, 0.19, 0.2, 0.16, 0.16, 0.18, 0.12], "other_optical_frequencies_cm-1": [], "highest_polar_longitudinal_frequency_cm-1": 329}, "structure": {"cell": {"a": 4.417, "b": 4.424, "c": 18.834}, "sites": [["In", "2a", 0, 0, 0], ["Ga", "2a", 0, 0, 0.3305], ["Al", "2a", 0, 0, 0.6705], ["Sb", "2b", 0, 0.5, 0.2509], ["Sb", "2b", 0, 0.5, 0.5911], ["Sb", "2b", 0, 0.5, 0.9095]], "relaxed_in": "r²SCAN+rVV10", "starting_structure": "a calculated one from the Materials Project"}, "ground_state": {"method": "r²SCAN+rVV10", "program": "dft", "energy_above_hull_meV_per_atom": 13, "magnetic_order": "none"}, "notes_on_the_results": {"notes": ["The least direct gap is only 0.63 eV in r²SCAN, whose gaps are usually too narrow, so the electronic permittivity and the figures that follow from it may be too large. In our tests r²SCAN's ε∞ was 7% above measurement in GaAs, but 29% in Cu₂O, whose band edge has d states.", "Of the 1.56 that the ions add to the mean permittivity, 0.20 comes from the vibration at 207 cm⁻¹ (kinetic energy 61% Ga and 38% Sb), 0.19 from that at 203 cm⁻¹ (58% Ga and 40% Sb) and 0.18 from that at 304 cm⁻¹ (82% Al and 18% Sb). The lowest vibration that adds 0.1 or more is at 177 cm⁻¹ (54% Sb and 46% In), and adds 0.12. The polar vibrations' mean frequency, weighted by what each adds and taken over inverse squares, is 139 cm⁻¹. That leaves out those under 46 cm⁻¹, which together add only 0.01.", "The lowest optical vibration's kinetic energy is 52% Sb, 31% In and 16% Ga, and the highest one's 91% Al."]}, "run_times": {"this_property": ["r²SCAN+rVV10 finite-difference Γ-point phonons with their ground state (6 atoms, 200 k-points): 62 s on 16 vCPUs (AMD EPYC).", "r²SCAN DFPT permittivity and Born charges with their ground state (6 atoms, 200 k-points, 200-point k-mesh for the density and further k-points of its own for the field's response): 41 s on 16 vCPUs (AMD EPYC).", "Together these used 27 vCPU-minutes."]}}